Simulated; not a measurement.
{"formula": "GaOCl", "space_group": "Pmmn", "property": "spin–orbit splittings at the band edges", "method": {"name": "r²SCAN with spin–orbit coupling", "program": "dft", "known_error": "In our tests on 11 semiconductors with no atom heavier than tellurium, r²SCAN's split-off energies were typically 5% under the measured ones (in Carrier and Wei, arXiv:cond-mat/0403409), while its gaps are usually too narrow, and its spin splittings have had only one test against measurement (Sakano et al., arXiv:1205.3005)."}, "notes": ["The bands, and so the gap, were made self-consistent with spin–orbit coupling, with no atom moved.", "The crystal has an inversion, which with time reversal keeps every level twofold, so no band's spins are split.", "Coordinates of k are in the reciprocal axes of the conventional cell.", "The remaining notes are on the crystal's structure and ground state.", "The gap in r²SCAN+rVV10 is typically 20 to 30% too narrow, by our tests."], "structure": {"origin_choice": 2, "cell": {"a": 3.245, "b": 3.725, "c": 7.871}, "sites": [["Ga", "2a", 0.25, 0.25, 0.1141], ["O", "2b", 0.25, 0.75, 0.0497], ["Cl", "2b", 0.25, 0.75, 0.6722]], "relaxed_in": "r²SCAN+rVV10", "starting_structure": "a calculated one from the Alexandria database"}, "values": {"r²SCAN_gap_without_the_coupling_eV": 4.55, "r²SCAN_gap_with_the_coupling_eV": 4.55, "valence_top_at": "near k = (0.39, 0, 0.5)", "conduction_bottom_at": "Γ", "valence_spin_splitting_meV": 0, "valence_spin_splitting_coefficient_α_eV_Å": 0, "conduction_spin_splitting_meV": 0, "conduction_spin_splitting_coefficient_α_eV_Å": 0}, "ground_state": {"method": "r²SCAN+rVV10", "program": "dft", "energy_above_hull_meV_per_atom": 4, "magnetic_order": "none"}, "notes_on_the_results": {"notes": ["Without the coupling, neither edge is a threefold level that lies clear of the other bands, so no split-off energy is given."]}, "run_times": {"this_property": ["r²SCAN single point, 2 runs (6 atoms): 7 s (100 k-points) and 15 s (400 k-points) on 4 vCPUs (Intel Xeon).", "r²SCAN single point with band energies, 3 runs (6 atoms, 100 k-points): from 9 s (bands at 20 k-points) to 15 s (bands at 140 k-points) on 4 vCPUs (Intel Xeon), summing to 34 s.", "r²SCAN+SOC single point with band energies (6 atoms, 100 k-points, with a search for the band edges over many further k-points): 4 s on 16 vCPUs (AMD EPYC).", "Together these used 4.8 vCPU-minutes."]}}